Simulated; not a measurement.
{"formula": "MgGa2I8", "space_group": "C2/m", "property": "electric field gradients and quadrupole couplings", "method": {"name": "r²SCAN+rVV10", "program": "dft", "known_error": "In our tests on 74 crystals, 83 quadrupole couplings of various elements lay typically 10% from the measured ones, and within 25% four times in five, though small ones can be far off."}, "notes": ["The gradients are for atoms at rest. Vzz is the tensor's principal value of largest size. A coupling is the size of eQVzz/h, for the isotope's tabulated quadrupole moment Q (Stone, IAEA, INDC(NDS)-0833, 2021). A site's number counts its element's sites in the structure's order.", "Spin–orbit coupling is left out, which can move the gradients at and beside I. In our tests it moved some heavy elements' by next to nothing, and Bi's in Bi₂Se₃ by over half.", "The remaining notes are on the crystal's structure and ground state.", "The gap of a halide in r²SCAN+rVV10 is typically 25 to 35% too narrow, by our tests.", "With spin–orbit coupling a gap in r²SCAN+rVV10 is usually too narrow, so it needn't be nearer the real one than the gap without."], "caution": "Some of these results are doubtful; see the notes after them.", "structure": {"cell": {"a": 14.522, "b": 8.681, "c": 6.84, "beta": 91.89}, "sites": [["Mg", "2a", 0, 0, 0], ["Ga", "4i", 0.1743, 0, 0.6172], ["I", "4i", 0.1755, 0, 0.2423], ["I", "4i", 0.3397, 0, 0.7384], ["I", "8j", 0.0831, 0.2309, 0.7559]], "relaxed_in": "r²SCAN+rVV10", "starting_structure": "a calculated one from the Open Quantum Materials Database"}, "values": {"sites": {"Mg": {"Vzz_1e21_V_per_m2": 0.64, "asymmetry": 0.02, "isotope": "25Mg", "quadrupole_coupling_size_MHz": 3.07, "highest_NQR_line_MHz": 0.92}, "Ga": {"Vzz_1e21_V_per_m2": -2.85, "asymmetry": 0.82, "isotope": "69Ga", "quadrupole_coupling_size_MHz": 11.8, "highest_NQR_line_MHz": 6.52}, "I1": {"Vzz_1e21_V_per_m2": 59.4, "asymmetry": 0.38, "Vzz_axis": "along c (towards a neighbouring Ga)", "isotope": "127I", "quadrupole_coupling_size_MHz": 988, "highest_NQR_line_MHz": 288}, "I2": {"Vzz_1e21_V_per_m2": 69.1, "asymmetry": 0.0, "Vzz_axis": "towards a neighbouring Ga", "isotope": "127I", "quadrupole_coupling_size_MHz": 1149, "highest_NQR_line_MHz": 345}, "I3": {"Vzz_1e21_V_per_m2": 49.7, "asymmetry": 0.7, "Vzz_axis": "towards a neighbouring Ga", "isotope": "127I", "quadrupole_coupling_size_MHz": 828, "highest_NQR_line_MHz": 230}}}, "ground_state": {"method": "r²SCAN+rVV10", "program": "dft", "energy_above_hull_meV_per_atom": 6, "magnetic_order": "none"}, "notes_on_the_results": {"notes": ["By Löwdin's projections, I1's p orbital along the axis of Vzz holds 1.48 electrons, and the two across it 1.90 each on average; I2's p orbital along the axis of Vzz holds 1.43 electrons, and the two across it 1.91 each on average; I3's p orbital along the axis of Vzz holds 1.51 electrons, and the two across it 1.88 each on average. These counts move charge from anions to cations, so they compare only between sites with like neighbours, and to about 0.03 electron. In our tests such counts followed large changes of a gradient, but not always those of about 10%.", "Where the asymmetry is near 1, Vzz's sign and axis say little.", "The remaining notes are on the crystal's structure and ground state.", "The crystal's relaxation moved far from the starting structure."]}, "run_times": {"this_property": ["r²SCAN+rVV10 single point with electric field gradients (11 atoms, 90 k-points): 8 s on 16 vCPUs (AMD EPYC).", "r²SCAN+rVV10 single point (11 atoms, 90 k-points): 27 s on 16 vCPUs (Intel Xeon).", "Together these used 9.3 vCPU-minutes."]}}